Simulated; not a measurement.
{"formula": "Li2TcO4", "space_group": "I-42d", "property": "band gap", "method": {"name": "HSE06, without phonons or spin–orbit coupling", "program": "dft", "known_error": "In our one test on a magnet of a 4d or 5d metal HSE06's gap was about 2 eV wider than the measured one, and in 44 magnetic insulators of 3d metals it missed by 0.7 eV on average."}, "notes": ["An atomic sphere holds only a third to three quarters of a 4d or 5d ion's spin.", "The remaining notes are on the crystal's structure and ground state.", "r²SCAN can choose the wrong magnetic order, or give one to a crystal that really has none."], "caution": "Some of these results are doubtful; see the notes after them.", "structure": {"cell": {"a": 7.13, "c": 6.662}, "sites": [["Li", "8d", 0.3755, 0.25, 0.125], ["Tc", "4a", 0, 0, 0], ["O", "16e", 0.0271, 0.7127, 0.3834]], "relaxed_in": "r²SCAN", "starting_structure": "a calculated one from the Open Quantum Materials Database"}, "values": {"band_gap_eV": 1.6, "gap_type": "direct", "valence_top_at": "Γ", "conduction_bottom_at": "Γ", "least_direct_gap_eV": 1.6, "sizes_of_the_largest_moments_within_atomic_spheres_μB": {"Tc": 0.43}}, "ground_state": {"method": "r²SCAN", "program": "dft", "energy_above_hull_meV_per_atom": 53, "band_gap_eV": 0.16, "magnetic_order": "ferromagnetic", "kind_of_order_is_decided_in_this_method": false}, "notes_on_the_results": {"notes": ["Both edges belong to the majority spin.", "HSE06 can hold up moments and open a false gap in a compound of a 4d or 5d metal that is really a metal, as many ruthenates and molybdates are.", "The remaining notes are on the crystal's structure and ground state.", "The magnetic order is undecided, since the lowest states are too close to rank with confidence.", "The gap depends on the order: in r²SCAN and on the same k-points, another state, with opposed spins and no net moment, has a gap that is 0.19 eV wider."]}, "run_times": {"this_property": ["HSE06 single point with band energies, 2 runs (14 atoms, 45 k-points, spin-polarised): 18 s (bands at 3 k-points) and 35 s (bands at 4 k-points) on 16 vCPUs (Intel Xeon)."]}}